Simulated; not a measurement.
{"material": "amorphous Hf₀.₇Pr₀.₃O₁.₃₅N₀.₃₄ on GaN", "family": "amorphous insulators on GaN and silicon carbide", "design": {"channel": "GaN", "host": "Hf", "guest": "Pr", "share": 0.3, "nitrogen": 0.2}, "what": "one periodic stack of amorphous Hf₀.₇Pr₀.₃O₁.₃₅N₀.₃₄ and GaN(0001), with two interfaces", "formula": "Ga120Hf28Pr12H18N136O59", "method": "Quenched from the melt with the learned potential PET-MAD, and partly relaxed in r²SCAN (our DFT code) with the channel's inner planes held. The barriers use this stack's line-up, HSE06 edges for the channel, and dielectric-dependent PBE0 edges for the vibrating glass. The channel is two mirrored halves, whose backs are capped with hydrogen and face each other across a gap.", "check_against_measurements": {"summary": "Barriers for holes were compared with 18 photoemission values from three groups, mostly of simple oxides on GaN. A change of insulator within one group's values was 0.63 eV off, against 1.03 eV for predicting no change, but among the metal oxides alone it was hardly better than predicting no change. Barriers for electrons failed the same check (1.6 eV off, no better than no change), and oxynitrides, the interface's own dipole and the other properties are unchecked.", "properties": {"barrier for holes": {"bar": "missed, with an error in a change of 0.63 eV, where 0.5 was allowed and predicting no change gives 1.03", "least_change_taken_as_resolved": "0.65 eV"}}, "failed": {"barrier for electrons": "an error in a change of 1.63 eV, against a bar of 0.50 and 1.60 for predicting no change"}}, "known_limit": "Against 12 measured cases on GaN and SiC, ten of this method's conduction edges were within about 0.8 eV, as often high as low. MgO's was about 3 eV too low, and that of an oxide of Al and Ti 1.5 eV too high. So a change in the barrier for electrons between insulators was no better than predicting none. Where our DFT code holds a lanthanide's 4f shell in the core, it uses pslibrary's PAW files with an added f projector. That projector was set by agreement with VASP, so a repeat in VASP isn't wholly independent.", "caveats": ["The learned potential treated Pr as La. DFT has Pr with its 4f shell in the core, so the edges leave out any 4f levels.", "By our own rule, a cell is partly crystallised if its cations' strongest Bragg peak is over half a perfect crystal's. Glassy ones have 0.15 to 0.4 of it, and some lie between.", "The hybrid's gaps of these glasses can miss those of real films by about 2 eV either way. Silica's is 9.9 eV against a measured 8.9 (Afanas'ev and Stesmans, 2000), and MgO's barriers on GaN are 2.3 eV for holes and 0.1 for electrons, against a measured 1.2 and 2.8 (Supardan and colleagues, 2019)."], "against_photoemission": "This very pair wasn't compared. In the check's HfO₂ on GaN, the barrier for holes is 0.31 eV above the median of 2 series of measurements (whose values span 1.3 eV). Nitrogen moves the valence edge, and this design may miss by another amount.", "quench_ps": 13.8, "partly_crystallised": false, "strongest_bragg_peak_of_the_cations": 0.286, "barriers_ev": {"electrons": 0.725, "holes": 0.502}, "r2scan_gap_at_one_k_point_ev": 1.912, "largest_force_left_ev_angstrom": 0.067, "structure_from_learned_potential": {"lattice_angstrom": [[9.567, 5.524, 0.0], [-9.567, 5.524, 0.0], [0.0, 0.0, 46.103]], "sites_fractional": [["Ga", 0.994, 0.5002, 0.6102], ["Ga", 0.1619, 0.8357, 0.6084], ["Ga", 0.9913, 0.9957, 0.6085], ["Ga", 0.1541, 0.3245, 0.6093], ["Ga", 0.3248, 0.667, 0.6107], ["Ga", 0.3259, 0.1723, 0.6067], ["Ga", 0.4963, 0.506, 0.6076], ["Ga", 0.6591, 0.8368, 0.6068], ["Ga", 0.4922, 0.999, 0.6077], ["Ga", 0.6601, 0.3364, 0.6084], ["Ga", 0.8315, 0.664, 0.6072], ["Ga", 0.8257, 0.1678, 0.611], ["N", 0.1596, 0.6678, 0.5953], ["N", 0.3279, 0.0027, 0.595], ["N", 0.1553, 0.1628, 0.5936], ["N", 0.323, 0.4971, 0.5961], ["N", 0.4908, 0.8323, 0.594], ["N", 0.4963, 0.3377, 0.5939], ["N", 0.6653, 0.6716, 0.5943], ["N", 0.8275, 0.0041, 0.5952], ["N", 0.6611, 0.1676, 0.5959], ["N", 0.8279, 0.4948, 0.594], ["N", 0.997, 0.8344, 0.594], ["N", 0.9908, 0.3323, 0.5958], ["Ga", 0.1658, 0.6666, 0.5528], ["Ga", 0.3324, 0.9999, 0.5522], ["Ga", 0.1648, 0.1663, 0.5518], ["Ga", 0.3314, 0.4995, 0.553], ["Ga", 0.4983, 0.8327, 0.552], ["Ga", 0.5002, 0.3342, 0.5519], ["Ga", 0.6668, 0.6673, 0.552], ["Ga", 0.8331, 0.0013, 0.5525], ["Ga", 0.6669, 0.1671, 0.5527], ["Ga", 0.8332, 0.4989, 0.5521], ["Ga", 0.0002, 0.8339, 0.552], ["Ga", 0.9985, 0.3332, 0.553], ["N", 0.0, 0.5, 0.5384], ["N", 0.1667, 0.8333, 0.5384], ["N", 0.0, 0.0, 0.5384], ["N", 0.1667, 0.3333, 0.5384], ["N", 0.3333, 0.6667, 0.5384], ["N", 0.3333, 0.1667, 0.5384], ["N", 0.5, 0.5, 0.5384], ["N", 0.6667, 0.8333, 0.5384], ["N", 0.5, 0.0, 0.5384], ["N", 0.6667, 0.3333, 0.5384], ["N", 0.8333, 0.6667, 0.5384], ["N", 0.8333, 0.1667, 0.5384], ["Ga", 0.0, 0.5, 0.4959], ["Ga", 0.1667, 0.8333, 0.4959], ["Ga", 0.0, 0.0, 0.4959], ["Ga", 0.1667, 0.3333, 0.4959], ["Ga", 0.3333, 0.6667, 0.4959], ["Ga", 0.3333, 0.1667, 0.4959], ["Ga", 0.5, 0.5, 0.4959], ["Ga", 0.6667, 0.8333, 0.4959], ["Ga", 0.5, 0.0, 0.4959], ["Ga", 0.6667, 0.3333, 0.4959], ["Ga", 0.8333, 0.6667, 0.4959], ["Ga", 0.8333, 0.1667, 0.4959], ["N", 0.1667, 0.6667, 0.482], ["N", 0.3333, 1.0, 0.482], ["N", 0.1667, 0.1667, 0.482], ["N", 0.3333, 0.5, 0.482], ["N", 0.5, 0.8333, 0.482], ["N", 0.5, 0.3333, 0.482], ["N", 0.6667, 0.6667, 0.482], ["N", 0.8333, 1.0, 0.482], ["N", 0.6667, 0.1667, 0.482], ["N", 0.8333, 0.5, 0.482], ["N", 0.0, 0.8333, 0.482], ["N", 1.0, 0.3333, 0.482], ["Ga", 0.1667, 0.6667, 0.4396], ["Ga", 0.3333, 1.0, 0.4396], ["Ga", 0.1667, 0.1667, 0.4396], ["Ga", 0.3333, 0.5, 0.4396], ["Ga", 0.5, 0.8333, 0.4396], ["Ga", 0.5, 0.3333, 0.4396], ["Ga", 0.6667, 0.6667, 0.4396], ["Ga", 0.8333, 1.0, 0.4396], ["Ga", 0.6667, 0.1667, 0.4396], ["Ga", 0.8333, 0.5, 0.4396], ["Ga", 0.0, 0.8333, 0.4396], ["Ga", 1.0, 0.3333, 0.4396], ["N", 0.0, 0.5, 0.4257], ["N", 0.1667, 0.8333, 0.4257], ["N", 0.0, 0.0, 0.4257], ["N", 0.1667, 0.3333, 0.4257], ["N", 0.3333, 0.6667, 0.4257], ["N", 0.3333, 0.1667, 0.4257], ["N", 0.5, 0.5, 0.4257], ["N", 0.6667, 0.8333, 0.4257], ["N", 0.5, 0.0, 0.4257], ["N", 0.6667, 0.3333, 0.4257], ["N", 0.8333, 0.6667, 0.4257], ["N", 0.8333, 0.1667, 0.4257], ["Ga", 0.0, 0.5, 0.3833], ["Ga", 0.1667, 0.8333, 0.3833], ["Ga", 0.0, 0.0, 0.3833], ["Ga", 0.1667, 0.3333, 0.3833], ["Ga", 0.3333, 0.6667, 0.3833], ["Ga", 0.3333, 0.1667, 0.3833], ["Ga", 0.5, 0.5, 0.3833], ["Ga", 0.6667, 0.8333, 0.3833], ["Ga", 0.5, 0.0, 0.3833], ["Ga", 0.6667, 0.3333, 0.3833], ["Ga", 0.8333, 0.6667, 0.3833], ["Ga", 0.8333, 0.1667, 0.3833], ["N", 0.1667, 0.6667, 0.3694], ["N", 0.3333, 1.0, 0.3694], ["N", 0.1667, 0.1667, 0.3694], ["N", 0.3333, 0.5, 0.3694], ["N", 0.5, 0.8333, 0.3694], ["N", 0.5, 0.3333, 0.3694], ["N", 0.6667, 0.6667, 0.3694], ["N", 0.8333, 1.0, 0.3694], ["N", 0.6667, 0.1667, 0.3694], ["N", 0.8333, 0.5, 0.3694], ["N", 0.0, 0.8333, 0.3694], ["N", 1.0, 0.3333, 0.3694], ["H", 0.3333, 1.0, 0.3472], ["H", 0.1667, 0.1667, 0.3472], ["H", 0.3333, 0.5, 0.3472], ["H", 0.5, 0.8333, 0.3472], ["H", 0.6667, 0.6667, 0.3472], ["H", 0.6667, 0.1667, 0.3472], ["H", 0.8333, 0.5, 0.3472], ["H", 0.0, 0.8333, 0.3472], ["H", 1.0, 0.3333, 0.3472], ["Ga", 0.9938, 0.4899, 0.0026], ["Ga", 0.1651, 0.8293, 0.0034], ["Ga", 0.9943, 0.999, 0.0015], ["Ga", 0.1763, 0.3418, 0.9963], ["Ga", 0.333, 0.6659, 0.9988], ["Ga", 0.33, 0.1616, 0.0024], ["Ga", 0.5162, 0.4885, 0.9972], ["Ga", 0.666, 0.8237, 0.9986], ["Ga", 0.5025, 0.0036, 0.0001], ["Ga", 0.6598, 0.3475, 0.0006], ["Ga", 0.8409, 0.6648, 0.9996], ["Ga", 0.8344, 0.1667, 0.0009], ["N", 0.1635, 0.6596, 0.0144], ["N", 0.3328, 0.996, 0.0149], ["N", 0.1643, 0.1686, 0.013], ["N", 0.3464, 0.5027, 0.0111], ["N", 0.5018, 0.8337, 0.0121], ["N", 0.489, 0.323, 0.0172], ["N", 0.6715, 0.6622, 0.0134], ["N", 0.826, 0.9955, 0.0141], ["N", 0.6684, 0.1755, 0.0125], ["N", 0.8344, 0.4993, 0.0156], ["N", 0.001, 0.836, 0.0146], ["N", 0.0064, 0.3304, 0.0139], ["Ga", 0.1667, 0.6653, 0.0567], ["Ga", 0.334, 0.0002, 0.057], ["Ga", 0.1665, 0.168, 0.0559], ["Ga", 0.3357, 0.4997, 0.0547], ["Ga", 0.5005, 0.8332, 0.0555], ["Ga", 0.4989, 0.3329, 0.0579], ["Ga", 0.6668, 0.6656, 0.0557], ["Ga", 0.8317, 0.9989, 0.0564], ["Ga", 0.6669, 0.1686, 0.0557], ["Ga", 0.8332, 0.5001, 0.0571], ["Ga", 0.9994, 0.8334, 0.0568], ["Ga", 0.0017, 0.3326, 0.0563], ["N", 0.0, 0.5, 0.0702], ["N", 0.1667, 0.8333, 0.0702], ["N", 0.0, 0.0, 0.0702], ["N", 0.1667, 0.3333, 0.0702], ["N", 0.3333, 0.6667, 0.0702], ["N", 0.3333, 0.1667, 0.0702], ["N", 0.5, 0.5, 0.0702], ["N", 0.6667, 0.8333, 0.0702], ["N", 0.5, 0.0, 0.0702], ["N", 0.6667, 0.3333, 0.0702], ["N", 0.8333, 0.6667, 0.0702], ["N", 0.8333, 0.1667, 0.0702], ["Ga", 0.0, 0.5, 0.1127], ["Ga", 0.1667, 0.8333, 0.1127], ["Ga", 0.0, 0.0, 0.1127], ["Ga", 0.1667, 0.3333, 0.1127], ["Ga", 0.3333, 0.6667, 0.1127], ["Ga", 0.3333, 0.1667, 0.1127], ["Ga", 0.5, 0.5, 0.1127], ["Ga", 0.6667, 0.8333, 0.1127], ["Ga", 0.5, 0.0, 0.1127], ["Ga", 0.6667, 0.3333, 0.1127], ["Ga", 0.8333, 0.6667, 0.1127], ["Ga", 0.8333, 0.1667, 0.1127], ["N", 0.1667, 0.6667, 0.1266], ["N", 0.3333, 1.0, 0.1266], ["N", 0.1667, 0.1667, 0.1266], ["N", 0.3333, 0.5, 0.1266], ["N", 0.5, 0.8333, 0.1266], ["N", 0.5, 0.3333, 0.1266], ["N", 0.6667, 0.6667, 0.1266], ["N", 0.8333, 1.0, 0.1266], ["N", 0.6667, 0.1667, 0.1266], ["N", 0.8333, 0.5, 0.1266], ["N", 0.0, 0.8333, 0.1266], ["N", 1.0, 0.3333, 0.1266], ["Ga", 0.1667, 0.6667, 0.169], ["Ga", 0.3333, 1.0, 0.169], ["Ga", 0.1667, 0.1667, 0.169], ["Ga", 0.3333, 0.5, 0.169], ["Ga", 0.5, 0.8333, 0.169], ["Ga", 0.5, 0.3333, 0.169], ["Ga", 0.6667, 0.6667, 0.169], ["Ga", 0.8333, 1.0, 0.169], ["Ga", 0.6667, 0.1667, 0.169], ["Ga", 0.8333, 0.5, 0.169], ["Ga", 0.0, 0.8333, 0.169], ["Ga", 1.0, 0.3333, 0.169], ["N", 0.0, 0.5, 0.1829], ["N", 0.1667, 0.8333, 0.1829], ["N", 0.0, 0.0, 0.1829], ["N", 0.1667, 0.3333, 0.1829], ["N", 0.3333, 0.6667, 0.1829], ["N", 0.3333, 0.1667, 0.1829], ["N", 0.5, 0.5, 0.1829], ["N", 0.6667, 0.8333, 0.1829], ["N", 0.5, 0.0, 0.1829], ["N", 0.6667, 0.3333, 0.1829], ["N", 0.8333, 0.6667, 0.1829], ["N", 0.8333, 0.1667, 0.1829], ["Ga", 0.0, 0.5, 0.2253], ["Ga", 0.1667, 0.8333, 0.2253], ["Ga", 0.0, 0.0, 0.2253], ["Ga", 0.1667, 0.3333, 0.2253], ["Ga", 0.3333, 0.6667, 0.2253], ["Ga", 0.3333, 0.1667, 0.2253], ["Ga", 0.5, 0.5, 0.2253], ["Ga", 0.6667, 0.8333, 0.2253], ["Ga", 0.5, 0.0, 0.2253], ["Ga", 0.6667, 0.3333, 0.2253], ["Ga", 0.8333, 0.6667, 0.2253], ["Ga", 0.8333, 0.1667, 0.2253], ["N", 0.1667, 0.6667, 0.2392], ["N", 0.3333, 1.0, 0.2392], ["N", 0.1667, 0.1667, 0.2392], ["N", 0.3333, 0.5, 0.2392], ["N", 0.5, 0.8333, 0.2392], ["N", 0.5, 0.3333, 0.2392], ["N", 0.6667, 0.6667, 0.2392], ["N", 0.8333, 1.0, 0.2392], ["N", 0.6667, 0.1667, 0.2392], ["N", 0.8333, 0.5, 0.2392], ["N", 0.0, 0.8333, 0.2392], ["N", 1.0, 0.3333, 0.2392], ["H", 0.3333, 1.0, 0.2613], ["H", 0.1667, 0.1667, 0.2613], ["H", 0.3333, 0.5, 0.2613], ["H", 0.5, 0.8333, 0.2613], ["H", 0.6667, 0.6667, 0.2613], ["H", 0.6667, 0.1667, 0.2613], ["H", 0.8333, 0.5, 0.2613], ["H", 0.0, 0.8333, 0.2613], ["H", 1.0, 0.3333, 0.2613], ["O", 0.4521, 0.058, 0.9054], ["O", 0.9707, 0.4455, 0.7605], ["O", 0.3353, 0.3771, 0.6989], ["Pr", 0.847, 0.1799, 0.7393], ["Hf", 0.7948, 0.843, 0.8555], ["Pr", 0.7154, 0.6287, 0.9306], ["O", 0.3336, 0.3969, 0.7552], ["N", 0.1663, 0.733, 0.7963], ["Hf", 0.205, 0.2276, 0.7299], ["O", 0.0106, 0.5101, 0.6508], ["N", 0.1142, 0.5187, 0.9105], ["O", 0.6451, 0.6301, 0.8729], ["Hf", 0.4649, 0.8365, 0.7417], ["Hf", 0.2459, 0.9555, 0.7792], ["N", 0.9338, 0.6357, 0.9051], ["O", 0.2818, 0.1627, 0.867], ["O", 0.6322, 0.3194, 0.65], ["Hf", 0.9596, 0.4082, 0.8051], ["O", 0.4561, 0.5877, 0.8194], ["N", 0.2953, 0.1219, 0.7522], ["O", 0.4063, 0.065, 0.8027], ["O", 0.68, 0.7964, 0.9589], ["O", 0.1687, 0.0117, 0.916], ["N", 0.4785, 0.7096, 0.7095], ["Hf", 0.3012, 0.6542, 0.806], ["O", 0.793, 0.9221, 0.7824], ["N", 0.4702, 0.7451, 0.9029], ["Hf", 0.985, 0.3238, 0.932], ["Hf", 0.9593, 0.1203, 0.6732], ["Hf", 0.1186, 0.6452, 0.7496], ["O", 0.1166, 0.0635, 0.6995], ["O", 0.9638, 0.9768, 0.6486], ["O", 0.6226, 0.846, 0.8466], ["Pr", 0.7714, 0.9808, 0.9275], ["N", 0.1881, 0.3558, 0.9535], ["O", 0.4947, 0.0296, 0.9604], ["Hf", 0.4677, 0.6321, 0.8645], ["Hf", 0.2488, 0.0415, 0.6728], ["Hf", 0.4727, 0.3512, 0.6705], ["N", 0.3232, 0.6813, 0.6511], ["O", 0.8376, 0.1719, 0.9609], ["O", 0.983, 0.0183, 0.9614], ["Hf", 0.0492, 0.6431, 0.9398], ["Pr", 0.9187, 0.8818, 0.7374], ["Hf", 0.3027, 0.5576, 0.9253], ["N", 0.4397, 0.1636, 0.6937], ["O", 0.5089, 0.0302, 0.8544], ["O", 0.5231, 0.9762, 0.7049], ["O", 0.8988, 0.6755, 0.9612], ["O", 0.5613, 0.3167, 0.8344], ["N", 0.8519, 0.6508, 0.6464], ["O", 0.1759, 0.8227, 0.9628], ["Pr", 0.6095, 0.0367, 0.8099], ["Pr", 0.7296, 0.7187, 0.6717], ["O", 0.9351, 0.0379, 0.8421], ["O", 0.5022, 0.8103, 0.7875], ["Hf", 0.4793, 0.5418, 0.7281], ["O", 0.7827, 0.7183, 0.8208], ["O", 0.8295, 0.9924, 0.707], ["O", 0.6074, 0.4986, 0.7037], ["O", 0.0555, 0.9323, 0.7935], ["Pr", 0.6453, 0.2548, 0.9353], ["Pr", 0.1499, 0.2582, 0.8612], ["O", 0.8702, 0.2012, 0.7991], ["Hf", 0.4869, 0.8284, 0.6707], ["Pr", 0.7524, 0.4998, 0.8562], ["Pr", 0.1873, 0.4853, 0.6786], ["Hf", 0.3134, 0.9817, 0.9386], ["O", 0.3061, 0.8796, 0.744], ["O", 0.8107, 0.2406, 0.9092], ["O", 0.2204, 0.8067, 0.9043], ["O", 0.5187, 0.5221, 0.6476], ["Hf", 0.4063, 0.8635, 0.8818], ["Pr", 0.7678, 0.4977, 0.7384], ["O", 0.3344, 0.4612, 0.8871], ["O", 0.849, 0.5124, 0.8061], ["O", 0.1542, 0.4585, 0.8109], ["N", 0.8631, 0.8643, 0.8975], ["Hf", 0.9917, 0.082, 0.7995], ["N", 0.3122, 0.1969, 0.6465], ["N", 0.6167, 0.4325, 0.9661], ["O", 0.0306, 0.1305, 0.7562], ["O", 0.644, 0.8459, 0.6473], ["O", 0.1633, 0.852, 0.6514], ["O", 0.0459, 0.2671, 0.708], ["O", 0.5997, 0.3432, 0.8933], ["O", 0.972, 0.7085, 0.759], ["Hf", 0.4874, 0.1327, 0.7347], ["O", 0.2953, 0.6398, 0.7581], ["O", 0.8036, 0.1578, 0.6548], ["N", 0.2989, 0.6985, 0.8524], ["O", 0.0283, 0.182, 0.9098], ["O", 0.9055, 0.7198, 0.7033], ["Hf", 0.6373, 0.7277, 0.7939], ["O", 0.0895, 0.6133, 0.7072], ["Pr", 0.4189, 0.3089, 0.7927], ["Hf", 0.1448, 0.1532, 0.9405], ["Hf", 0.6306, 0.1674, 0.6738], ["O", 0.1022, 0.2868, 0.6486], ["O", 0.1819, 0.2185, 0.8127], ["Hf", 0.0936, 0.6135, 0.8709], ["O", 0.4928, 0.0013, 0.6488], ["O", 0.5956, 0.0437, 0.7578], ["O", 0.7129, 0.259, 0.7132], ["O", 0.302, 0.6617, 0.9595], ["O", 0.957, 0.4436, 0.8502], ["O", 0.9624, 0.4601, 0.9616], ["O", 0.5816, 0.3057, 0.759], ["Hf", 0.4664, 0.1855, 0.8674], ["Hf", 0.0318, 0.8407, 0.8913], ["N", 0.0197, 0.7503, 0.8518], ["Hf", 0.9771, 0.723, 0.8069], ["Hf", 0.0087, 0.6736, 0.6702], ["N", 0.6392, 0.625, 0.759], ["O", 0.3108, 0.1412, 0.9611]]}, "structure_after_r2scan": {"lattice_angstrom": [[9.567, 5.524, 0.0], [-9.567, 5.524, 0.0], [0.0, 0.0, 46.103]], "sites_fractional": [["Ga", 0.9978, 0.5002, 0.6105], ["Ga", 0.1652, 0.8361, 0.6086], ["Ga", 0.9944, 0.9962, 0.6088], ["Ga", 0.158, 0.3256, 0.6098], ["Ga", 0.3286, 0.6673, 0.6107], ["Ga", 0.3293, 0.172, 0.6076], ["Ga", 0.5007, 0.5056, 0.6077], ["Ga", 0.6628, 0.836, 0.6069], ["Ga", 0.4964, 0.9993, 0.608], ["Ga", 0.6631, 0.335, 0.6088], ["Ga", 0.8351, 0.6639, 0.6073], ["Ga", 0.8296, 0.167, 0.6114], ["N", 0.1628, 0.6683, 0.5953], ["N", 0.3315, 0.0028, 0.5952], ["N", 0.159, 0.1635, 0.5941], ["N", 0.327, 0.497, 0.5962], ["N", 0.4949, 0.833, 0.594], ["N", 0.4995, 0.337, 0.5942], ["N", 0.6687, 0.6713, 0.5942], ["N", 0.8307, 0.0038, 0.5952], ["N", 0.665, 0.1674, 0.5959], ["N", 0.831, 0.4941, 0.5942], ["N", 0.0007, 0.8353, 0.594], ["N", 0.9944, 0.3323, 0.596], ["Ga", 0.1661, 0.6667, 0.5529], ["Ga", 0.3328, 0.0001, 0.5525], ["Ga", 0.1652, 0.1664, 0.5522], ["Ga", 0.3319, 0.4994, 0.5532], ["Ga", 0.4987, 0.8328, 0.5522], ["Ga", 0.5005, 0.334, 0.5521], ["Ga", 0.6672, 0.6674, 0.5521], ["Ga", 0.8335, 0.0014, 0.5527], ["Ga", 0.6674, 0.1671, 0.5529], ["Ga", 0.8335, 0.4988, 0.5523], ["Ga", 0.0006, 0.8341, 0.5521], ["Ga", 0.9989, 0.3332, 0.5532], ["N", 0.0, 0.5, 0.5384], ["N", 0.1667, 0.8333, 0.5384], ["N", 0.0, 0.0, 0.5384], ["N", 0.1667, 0.3333, 0.5384], ["N", 0.3333, 0.6667, 0.5384], ["N", 0.3333, 0.1667, 0.5384], ["N", 0.5, 0.5, 0.5384], ["N", 0.6667, 0.8333, 0.5384], ["N", 0.5, 0.0, 0.5384], ["N", 0.6667, 0.3333, 0.5384], ["N", 0.8333, 0.6667, 0.5384], ["N", 0.8333, 0.1667, 0.5384], ["Ga", 0.0, 0.5, 0.4959], ["Ga", 0.1667, 0.8333, 0.4959], ["Ga", 0.0, 0.0, 0.4959], ["Ga", 0.1667, 0.3333, 0.4959], ["Ga", 0.3333, 0.6667, 0.4959], ["Ga", 0.3333, 0.1667, 0.4959], ["Ga", 0.5, 0.5, 0.4959], ["Ga", 0.6667, 0.8333, 0.4959], ["Ga", 0.5, 0.0, 0.4959], ["Ga", 0.6667, 0.3333, 0.4959], ["Ga", 0.8333, 0.6667, 0.4959], ["Ga", 0.8333, 0.1667, 0.4959], ["N", 0.1667, 0.6667, 0.482], ["N", 0.3333, 1.0, 0.482], ["N", 0.1667, 0.1667, 0.482], ["N", 0.3333, 0.5, 0.482], ["N", 0.5, 0.8333, 0.482], ["N", 0.5, 0.3333, 0.482], ["N", 0.6667, 0.6667, 0.482], ["N", 0.8333, 1.0, 0.482], ["N", 0.6667, 0.1667, 0.482], ["N", 0.8333, 0.5, 0.482], ["N", 0.0, 0.8333, 0.482], ["N", 1.0, 0.3333, 0.482], ["Ga", 0.1667, 0.6667, 0.4396], ["Ga", 0.3333, 1.0, 0.4396], ["Ga", 0.1667, 0.1667, 0.4396], ["Ga", 0.3333, 0.5, 0.4396], ["Ga", 0.5, 0.8333, 0.4396], ["Ga", 0.5, 0.3333, 0.4396], ["Ga", 0.6667, 0.6667, 0.4396], ["Ga", 0.8333, 1.0, 0.4396], ["Ga", 0.6667, 0.1667, 0.4396], ["Ga", 0.8333, 0.5, 0.4396], ["Ga", 0.0, 0.8333, 0.4396], ["Ga", 1.0, 0.3333, 0.4396], ["N", 0.0, 0.5, 0.4257], ["N", 0.1667, 0.8333, 0.4257], ["N", 0.0, 0.0, 0.4257], ["N", 0.1667, 0.3333, 0.4257], ["N", 0.3333, 0.6667, 0.4257], ["N", 0.3333, 0.1667, 0.4257], ["N", 0.5, 0.5, 0.4257], ["N", 0.6667, 0.8333, 0.4257], ["N", 0.5, 0.0, 0.4257], ["N", 0.6667, 0.3333, 0.4257], ["N", 0.8333, 0.6667, 0.4257], ["N", 0.8333, 0.1667, 0.4257], ["Ga", 0.0, 0.5, 0.3833], ["Ga", 0.1667, 0.8333, 0.3833], ["Ga", 0.0, 0.0, 0.3833], ["Ga", 0.1667, 0.3333, 0.3833], ["Ga", 0.3333, 0.6667, 0.3833], ["Ga", 0.3333, 0.1667, 0.3833], ["Ga", 0.5, 0.5, 0.3833], ["Ga", 0.6667, 0.8333, 0.3833], ["Ga", 0.5, 0.0, 0.3833], ["Ga", 0.6667, 0.3333, 0.3833], ["Ga", 0.8333, 0.6667, 0.3833], ["Ga", 0.8333, 0.1667, 0.3833], ["N", 0.1667, 0.6667, 0.3694], ["N", 0.3333, 1.0, 0.3694], ["N", 0.1667, 0.1667, 0.3694], ["N", 0.3333, 0.5, 0.3694], ["N", 0.5, 0.8333, 0.3694], ["N", 0.5, 0.3333, 0.3694], ["N", 0.6667, 0.6667, 0.3694], ["N", 0.8333, 1.0, 0.3694], ["N", 0.6667, 0.1667, 0.3694], ["N", 0.8333, 0.5, 0.3694], ["N", 0.0, 0.8333, 0.3694], ["N", 1.0, 0.3333, 0.3694], ["H", 0.3333, 1.0, 0.3472], ["H", 0.1667, 0.1667, 0.3472], ["H", 0.3333, 0.5, 0.3472], ["H", 0.5, 0.8333, 0.3472], ["H", 0.6667, 0.6667, 0.3472], ["H", 0.6667, 0.1667, 0.3472], ["H", 0.8333, 0.5, 0.3472], ["H", 0.0, 0.8333, 0.3472], ["H", 1.0, 0.3333, 0.3472], ["Ga", 0.9957, 0.4895, 0.0021], ["Ga", 0.1684, 0.8323, 0.0028], ["Ga", 0.9972, 0.0004, 0.0011], ["Ga", 0.18, 0.3434, 0.9959], ["Ga", 0.3349, 0.6674, 0.9982], ["Ga", 0.3335, 0.1629, 0.0021], ["Ga", 0.521, 0.4899, 0.9967], ["Ga", 0.6691, 0.8226, 0.9978], ["Ga", 0.5058, 0.0049, 0.0001], ["Ga", 0.6634, 0.3486, 0.0005], ["Ga", 0.8451, 0.6654, 0.9993], ["Ga", 0.8373, 0.1674, 0.0], ["N", 0.1652, 0.6612, 0.0138], ["N", 0.3362, 0.9976, 0.0149], ["N", 0.1676, 0.1697, 0.0128], ["N", 0.3491, 0.505, 0.0108], ["N", 0.5047, 0.8342, 0.0116], ["N", 0.4926, 0.3246, 0.017], ["N", 0.6752, 0.6624, 0.0133], ["N", 0.8282, 0.9958, 0.0136], ["N", 0.6721, 0.1766, 0.0125], ["N", 0.8376, 0.4998, 0.0155], ["N", 0.0041, 0.8378, 0.0144], ["N", 0.0088, 0.3307, 0.0137], ["Ga", 0.1667, 0.6655, 0.0564], ["Ga", 0.3342, 0.0003, 0.0569], ["Ga", 0.1668, 0.1682, 0.0557], ["Ga", 0.3362, 0.5002, 0.0545], ["Ga", 0.5009, 0.8332, 0.0552], ["Ga", 0.499, 0.3331, 0.0578], ["Ga", 0.6673, 0.6656, 0.0556], ["Ga", 0.8318, 0.9989, 0.056], ["Ga", 0.6676, 0.169, 0.0556], ["Ga", 0.8336, 0.5003, 0.0571], ["Ga", 0.9997, 0.8337, 0.0566], ["Ga", 0.0019, 0.3326, 0.0561], ["N", 0.0, 0.5, 0.0702], ["N", 0.1667, 0.8333, 0.0702], ["N", 0.0, 0.0, 0.0702], ["N", 0.1667, 0.3333, 0.0702], ["N", 0.3333, 0.6667, 0.0702], ["N", 0.3333, 0.1667, 0.0702], ["N", 0.5, 0.5, 0.0702], ["N", 0.6667, 0.8333, 0.0702], ["N", 0.5, 0.0, 0.0702], ["N", 0.6667, 0.3333, 0.0702], ["N", 0.8333, 0.6667, 0.0702], ["N", 0.8333, 0.1667, 0.0702], ["Ga", 0.0, 0.5, 0.1127], ["Ga", 0.1667, 0.8333, 0.1127], ["Ga", 0.0, 0.0, 0.1127], ["Ga", 0.1667, 0.3333, 0.1127], ["Ga", 0.3333, 0.6667, 0.1127], ["Ga", 0.3333, 0.1667, 0.1127], ["Ga", 0.5, 0.5, 0.1127], ["Ga", 0.6667, 0.8333, 0.1127], ["Ga", 0.5, 0.0, 0.1127], ["Ga", 0.6667, 0.3333, 0.1127], ["Ga", 0.8333, 0.6667, 0.1127], ["Ga", 0.8333, 0.1667, 0.1127], ["N", 0.1667, 0.6667, 0.1266], ["N", 0.3333, 1.0, 0.1266], ["N", 0.1667, 0.1667, 0.1266], ["N", 0.3333, 0.5, 0.1266], ["N", 0.5, 0.8333, 0.1266], ["N", 0.5, 0.3333, 0.1266], ["N", 0.6667, 0.6667, 0.1266], ["N", 0.8333, 1.0, 0.1266], ["N", 0.6667, 0.1667, 0.1266], ["N", 0.8333, 0.5, 0.1266], ["N", 0.0, 0.8333, 0.1266], ["N", 1.0, 0.3333, 0.1266], ["Ga", 0.1667, 0.6667, 0.169], ["Ga", 0.3333, 1.0, 0.169], ["Ga", 0.1667, 0.1667, 0.169], ["Ga", 0.3333, 0.5, 0.169], ["Ga", 0.5, 0.8333, 0.169], ["Ga", 0.5, 0.3333, 0.169], ["Ga", 0.6667, 0.6667, 0.169], ["Ga", 0.8333, 1.0, 0.169], ["Ga", 0.6667, 0.1667, 0.169], ["Ga", 0.8333, 0.5, 0.169], ["Ga", 0.0, 0.8333, 0.169], ["Ga", 1.0, 0.3333, 0.169], ["N", 0.0, 0.5, 0.1829], ["N", 0.1667, 0.8333, 0.1829], ["N", 0.0, 0.0, 0.1829], ["N", 0.1667, 0.3333, 0.1829], ["N", 0.3333, 0.6667, 0.1829], ["N", 0.3333, 0.1667, 0.1829], ["N", 0.5, 0.5, 0.1829], ["N", 0.6667, 0.8333, 0.1829], ["N", 0.5, 0.0, 0.1829], ["N", 0.6667, 0.3333, 0.1829], ["N", 0.8333, 0.6667, 0.1829], ["N", 0.8333, 0.1667, 0.1829], ["Ga", 0.0, 0.5, 0.2253], ["Ga", 0.1667, 0.8333, 0.2253], ["Ga", 0.0, 0.0, 0.2253], ["Ga", 0.1667, 0.3333, 0.2253], ["Ga", 0.3333, 0.6667, 0.2253], ["Ga", 0.3333, 0.1667, 0.2253], ["Ga", 0.5, 0.5, 0.2253], ["Ga", 0.6667, 0.8333, 0.2253], ["Ga", 0.5, 0.0, 0.2253], ["Ga", 0.6667, 0.3333, 0.2253], ["Ga", 0.8333, 0.6667, 0.2253], ["Ga", 0.8333, 0.1667, 0.2253], ["N", 0.1667, 0.6667, 0.2392], ["N", 0.3333, 1.0, 0.2392], ["N", 0.1667, 0.1667, 0.2392], ["N", 0.3333, 0.5, 0.2392], ["N", 0.5, 0.8333, 0.2392], ["N", 0.5, 0.3333, 0.2392], ["N", 0.6667, 0.6667, 0.2392], ["N", 0.8333, 1.0, 0.2392], ["N", 0.6667, 0.1667, 0.2392], ["N", 0.8333, 0.5, 0.2392], ["N", 0.0, 0.8333, 0.2392], ["N", 1.0, 0.3333, 0.2392], ["H", 0.3333, 1.0, 0.2613], ["H", 0.1667, 0.1667, 0.2613], ["H", 0.3333, 0.5, 0.2613], ["H", 0.5, 0.8333, 0.2613], ["H", 0.6667, 0.6667, 0.2613], ["H", 0.6667, 0.1667, 0.2613], ["H", 0.8333, 0.5, 0.2613], ["H", 0.0, 0.8333, 0.2613], ["H", 1.0, 0.3333, 0.2613], ["O", 0.4719, 0.0684, 0.9058], ["O", 0.9796, 0.4444, 0.7604], ["O", 0.3449, 0.3816, 0.6995], ["Pr", 0.8608, 0.1858, 0.7409], ["Hf", 0.8116, 0.844, 0.8554], ["Pr", 0.7302, 0.6247, 0.9293], ["O", 0.3529, 0.3975, 0.7564], ["N", 0.1788, 0.7332, 0.7965], ["Hf", 0.2173, 0.2315, 0.7311], ["O", 0.0194, 0.5133, 0.6508], ["N", 0.1272, 0.5206, 0.9104], ["O", 0.6605, 0.6328, 0.8727], ["Hf", 0.479, 0.84, 0.7413], ["Hf", 0.2586, 0.9553, 0.7787], ["N", 0.9522, 0.6382, 0.9051], ["O", 0.3174, 0.1748, 0.863], ["O", 0.6388, 0.3162, 0.6501], ["Hf", 0.9719, 0.4121, 0.8053], ["O", 0.4695, 0.5883, 0.8195], ["N", 0.3048, 0.1213, 0.7524], ["O", 0.4264, 0.0661, 0.8002], ["O", 0.6853, 0.7907, 0.9583], ["O", 0.1887, 0.0288, 0.9135], ["N", 0.4876, 0.7091, 0.7091], ["Hf", 0.3147, 0.6551, 0.8062], ["O", 0.8043, 0.9292, 0.7835], ["N", 0.4902, 0.753, 0.9024], ["Hf", 0.9907, 0.3224, 0.9305], ["Hf", 0.9699, 0.123, 0.6744], ["Hf", 0.1317, 0.6453, 0.7498], ["O", 0.1272, 0.0677, 0.7001], ["O", 0.9691, 0.9801, 0.6487], ["O", 0.6418, 0.8483, 0.8445], ["Pr", 0.7807, 0.9763, 0.9271], ["N", 0.1973, 0.3586, 0.9531], ["O", 0.5011, 0.0335, 0.9605], ["Hf", 0.4823, 0.6354, 0.8648], ["Hf", 0.2596, 0.0415, 0.6742], ["Hf", 0.4825, 0.3531, 0.6714], ["N", 0.332, 0.6811, 0.6509], ["O", 0.84, 0.1725, 0.96], ["O", 0.9901, 0.0202, 0.9609], ["Hf", 0.065, 0.6453, 0.9409], ["Pr", 0.9265, 0.8847, 0.7393], ["Hf", 0.3125, 0.5567, 0.9258], ["N", 0.4516, 0.1663, 0.6947], ["O", 0.5287, 0.033, 0.8543], ["O", 0.534, 0.9776, 0.7048], ["O", 0.9104, 0.6742, 0.9615], ["O", 0.5925, 0.317, 0.8336], ["N", 0.8621, 0.6538, 0.6462], ["O", 0.1849, 0.8327, 0.9622], ["Pr", 0.6293, 0.0354, 0.8097], ["Pr", 0.7373, 0.7189, 0.6727], ["O", 0.953, 0.0406, 0.8428], ["O", 0.5143, 0.812, 0.7872], ["Hf", 0.492, 0.5446, 0.7289], ["O", 0.7963, 0.7196, 0.8203], ["O", 0.8385, 0.9944, 0.7076], ["O", 0.6185, 0.5021, 0.7036], ["O", 0.0659, 0.9349, 0.7925], ["Pr", 0.6569, 0.2533, 0.9359], ["Pr", 0.1692, 0.2531, 0.862], ["O", 0.8805, 0.2047, 0.7993], ["Hf", 0.4947, 0.8273, 0.6707], ["Pr", 0.7736, 0.5086, 0.856], ["Pr", 0.1933, 0.4874, 0.6797], ["Hf", 0.3246, 0.9886, 0.9377], ["O", 0.3155, 0.8767, 0.7439], ["O", 0.8195, 0.2377, 0.9076], ["O", 0.2373, 0.8157, 0.9044], ["O", 0.5305, 0.5204, 0.6473], ["Hf", 0.4219, 0.8687, 0.8818], ["Pr", 0.784, 0.5048, 0.738], ["O", 0.3459, 0.4646, 0.8872], ["O", 0.863, 0.5179, 0.8057], ["O", 0.1655, 0.4606, 0.8105], ["N", 0.8768, 0.8657, 0.8978], ["Hf", 0.0069, 0.0862, 0.8001], ["N", 0.3208, 0.1943, 0.6476], ["N", 0.6247, 0.4334, 0.9656], ["O", 0.0423, 0.1339, 0.7569], ["O", 0.6502, 0.8417, 0.6472], ["O", 0.1705, 0.8541, 0.6515], ["O", 0.0567, 0.2718, 0.7088], ["O", 0.6264, 0.3562, 0.894], ["O", 0.9873, 0.7116, 0.7587], ["Hf", 0.5023, 0.1399, 0.7359], ["O", 0.308, 0.6387, 0.7579], ["O", 0.8118, 0.1568, 0.6546], ["N", 0.3138, 0.7024, 0.8527], ["O", 0.0402, 0.1854, 0.9091], ["O", 0.9136, 0.7232, 0.7036], ["Hf", 0.6509, 0.732, 0.7941], ["O", 0.0962, 0.6116, 0.7076], ["Pr", 0.4312, 0.3015, 0.7946], ["Hf", 0.154, 0.1561, 0.9405], ["Hf", 0.6405, 0.1668, 0.6747], ["O", 0.1112, 0.2917, 0.6492], ["O", 0.1956, 0.2243, 0.8126], ["Hf", 0.1086, 0.6188, 0.8717], ["O", 0.5021, 0.0016, 0.6488], ["O", 0.6127, 0.0479, 0.7572], ["O", 0.7289, 0.2656, 0.7132], ["O", 0.3003, 0.6641, 0.9588], ["O", 0.9717, 0.4538, 0.8503], ["O", 0.9686, 0.458, 0.961], ["O", 0.5929, 0.3157, 0.7587], ["Hf", 0.4988, 0.1953, 0.8676], ["Hf", 0.0468, 0.8444, 0.8919], ["N", 0.0313, 0.7587, 0.8519], ["Hf", 0.9907, 0.7265, 0.8067], ["Hf", 0.016, 0.6759, 0.6706], ["N", 0.6643, 0.6453, 0.7573], ["O", 0.3183, 0.1448, 0.961]]}, "definitions": "The barrier for holes is the channel's valence edge less the insulator's, and that for electrons is the insulator's conduction edge less the channel's. By our own rule, the glass's valence edge passes over one filled level for every 20 anions, which in oxides usually puts it 0.2 to 0.7 eV under the highest, and with nitrogen can put it further. Its conduction edge passes over up to as many empty levels that are spread over fewer than ten atoms.", "run_times": ["r²SCAN and HSE06 on the channel's crystal in our DFT code (4 atoms): 11 s on 16 vCPUs (Intel Xeon).", "melt, quench and vibrations of the glass with PET-MAD, 6 runs (99 atoms): 1,140 to 2,094 s each on 4 vCPUs (AMD EPYC).", "r²SCAN relaxation of the glass in our DFT code, 6 runs (99 atoms): 372 to 2,783 s each on 16 vCPUs (Intel Xeon).", "levels of the glass in our DFT code, once with HSE06 and twice with dielectric-dependent PBE0, 6 runs (99 atoms): 590 to 919 s each on 16 vCPUs (Intel Xeon).", "melt and quench of the insulator on the channel with PET-MAD, 10 runs (283 atoms): 913 to 1,667 s each on 16 vCPUs (AMD EPYC, Intel Xeon).", "r²SCAN relaxation of the stack in our DFT code, 10 runs (373 atoms): 559 to 2,962 s each on 16 vCPUs (Intel Xeon)."]}